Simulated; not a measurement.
{"formula": "TaV5Mo6", "space_group": "Immm", "property": "Bader charges", "method": {"name": "r²SCAN, with Bader's analysis of the density", "program": "our DFT code", "known_error": "In our tests on over 100 crystals, our DFT code's and VASP's mean charges of an element differed by 0.01 e in the median, and by about 0.3 e at most, in perchlorates, where our DFT code's match a calculation with all the electrons."}, "notes": ["A Bader charge is not an oxidation state: in a salt it's usually smaller, and in an alloy it also counts how the atoms share the space.", "Our own script averages the atoms' charges, and gives any maximum of the density on a bond between two like atoms of a non-metal or metalloid to those atoms.", "Electrons between the atoms, as in an electride, count as an atom's unless the density has a maximum there.", "The values leave out spin–orbit coupling."], "structure": {"cell": {"a": 4.375, "b": 6.177, "c": 13.067}, "sites": [["Ta", "2a", 0, 0, 0], ["V", "2d", 0.5, 0, 0.5], ["V", "4i", 0, 0, 0.3331], ["V", "4j", 0.5, 0, 0.1679], ["Mo", "4h", 0, 0.2435, 0.5], ["Mo", "8l", 0, 0.2534, 0.1694]], "relaxed_in": "r²SCAN", "starting_structure": "a calculated one from the Alexandria database"}, "values": {"mean_charges_e": {"Ta": 0.41, "V": 0.66, "Mo": -0.62}, "mean_basin_volumes_Å3": {"Ta": 15.2, "V": 10.9, "Mo": 17.9}}, "ground_state": {"method": "r²SCAN", "program": "our DFT code", "energy_above_hull_meV_per_atom": 28, "magnetic_order": "none"}, "run_times": {"this_property": ["Our DFT code, r²SCAN single point with Bader charges (12 atoms, 480 k-points): 48 s on 4 vCPUs (AMD EPYC)."]}}